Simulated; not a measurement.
{"formula": "La13Al2", "space_group": "P-1", "property": "relaxed structure and formation energy", "method": {"name": "r²SCAN", "program": "dft", "known_error": "On alloys and other crystals with few anions or none in our tests, it missed measured formation enthalpies by 0.05 eV per atom and volumes by 1.5% on average. Its competing phases and elements may have used any of our builds. Put on one zero, their energies agreed within 0.13 meV per atom in nine of ten, but about one magnetic run in fifty ended in another state."}, "notes": ["The hull is built from a list of measured and predicted phases of these elements, in the same method. Most of those were relaxed by a learned potential and then loosely by DFT, which in a few left the potential's cell as it was.", "The states at the Fermi level are averaged over about 0.1 eV.", "A label such as La1 counts that element's sites, in the structure's order.", "The formation energy is relative to double hcp La and fcc Al.", "Our list of phases has no other structure of this formula, so none was compared."], "caution": "Some of these results are doubtful; see the notes after them.", "structure": {"cell": {"a": 6.632, "b": 8.937, "c": 9.793, "alpha": 63.37, "beta": 88.27, "gamma": 85.91}, "sites": [["La", "1a", 0, 0, 0], ["La", "2i", 0.1525, 0.2088, 0.2623], ["La", "2i", 0.1936, 0.4071, 0.8226], ["La", "2i", 0.2684, 0.5045, 0.4106], ["La", "2i", 0.2956, 0.6415, 1.0021], ["La", "2i", 0.3149, 0.8438, 0.5884], ["La", "2i", 0.4912, 0.0895, 0.787], ["Al", "2i", 0.0384, 0.1644, 0.6269]], "relaxed_in": "r²SCAN", "before_relaxation": {"source": "a calculated one from the Alexandria database", "space_group": "P-1", "cell": {"a": 6.493, "b": 8.901, "c": 9.697, "alpha": 65.31, "beta": 86.7, "gamma": 86.96}, "sites": [["La", "1a", 0, 0, 0], ["La", "2i", 0.1551, 0.2159, 0.2543], ["La", "2i", 0.1928, 0.408, 0.8183], ["La", "2i", 0.2621, 0.51, 0.4112], ["La", "2i", 0.3087, 0.6516, 0.9991], ["La", "2i", 0.3204, 0.84, 0.5868], ["La", "2i", 0.4973, 0.0924, 0.7881], ["Al", "2i", 0.0456, 0.1598, 0.6274]]}}, "values": {"formation_energy_eV_per_atom": -0.099, "energy_above_hull_meV_per_atom": 39, "cohesive_energy_eV_per_atom": 3.98, "band_gap_eV": 0.0, "states_at_fermi_level_per_eV_per_atom": 1.11, "unenhanced_sommerfeld_coefficient_mJ_per_K2_per_mol_of_atoms": 2.61, "density_g_per_cm3": 5.97, "volume_Å3_per_atom": 34.5, "magnetic_order": "ferromagnetic", "kind_of_order_is_decided_in_this_method": false, "net_moment_μB_per_formula_unit": 0.74, "dimensions_of_bonding": 3, "is_polar": false, "nearest_neighbours_Å": {"La–Al": 3.23, "La–La": 3.36}, "neighbours": {"La1": "2 Al at 3.28 Å and 10 La at 3.57 to 3.98 Å [cuboctahedron]", "La2 and La4": "2 Al at 3.28 to 3.48 Å and 11 La at 3.36 to 4.35 Å", "La3": "11 La at 3.39 to 4.11 Å and 1 Al at 3.69 Å", "La5": "12 La at 3.39 to 4.35 Å", "La6": "2 Al at 3.23 and 3.45 Å and 10 La at 3.36 to 4.15 Å", "La7": "2 Al at 3.31 and 3.89 Å and 11 La at 3.48 to 4.14 Å", "Al": "10 La at 3.23 to 3.89 Å"}, "lowest_mixture_of_other_formulas": [{"formula": "La3Al", "space_group": "P6_3/mmc", "share_of_atoms": 0.533, "formation_energy_eV_per_atom": -0.259, "structure_is_from": "the Materials Project"}, {"formula": "La", "share_of_atoms": 0.467}], "energy_above_that_mixture_meV_per_atom": 39}, "notes_on_the_results": {"notes": ["DFT reaches this structure both by itself and after a learned potential has taken the relaxation's first steps. No distortion of lower symmetry was looked for, except any that an order of spins or orbitals brings, so the crystal may be unstable against one.", "The magnetic order is undecided, since the lowest states are too close to rank with confidence. DFT often gives a metal weak moments that the real one lacks, so this one's may not be real."]}, "run_times": {"relaxation_and_ground_state": ["The learned potential PET-MAD, first guess at the structure, which DFT may not use (15 atoms): 19 s on 4 vCPUs (AMD EPYC).", "r²SCAN single point, 16 runs (15 atoms): from 12 s (72 k-points, light settings) to 9.2 min (180 k-points, spin-polarised) on 16 vCPUs (AMD EPYC), summing to 31 min.", "r²SCAN relaxation, 3 runs (15 atoms): from 92 s (180 k-points, 7 steps) to 4.6 min (80 k-points, spin-polarised, 9 steps) on 16 vCPUs (AMD EPYC), summing to 7.8 min.", "r²SCAN single point with band energies (15 atoms, 180 k-points, bands at 259 k-points, spin-polarised): 13 min on 16 vCPUs (AMD EPYC).", "Together these used 14 vCPU-hours."]}}